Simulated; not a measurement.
{"formula": "Er6Mn23", "space_group": "Fm-3m", "property": "magnetic ground state among collinear orders", "method": {"name": "r²SCAN", "program": "our DFT code", "known_error": "On metals of V to Ni other than oxides and halides in our tests, it told rightly whether a magnet has a net moment or is an antiferromagnet in 82 of 96, made strong magnets' net moments 14% too large on average, and gave moments to 13 of 22 that have no magnetic order. Its competing phases and elements may have used any of our builds. Put on one zero, their energies agreed within 0.13 meV per atom in nine of ten, but about one magnetic run in fifty ended in another state."}, "notes": ["The moments are spins alone, and a site's is that within a sphere whose radius is about 0.4 of its atom's shortest bond.", "A label such as Mn1 counts that element's sites, in the structure's order.", "The polarisation is averaged over about 0.1 eV.", "Moments that are too large can reverse the polarisation's sign, as they do in iron.", "Er is calculated as trivalent, with its 4f electrons held in the core, so their moment and levels are left out. Its PAW file is pslibrary's, regenerated with an added f projector that was set by agreement with VASP.", "In our tests r²SCAN made most magnetic metals' net moments too large, a few by over half. A weak moment can be several times too large, and even a large one may not be real.", "r²SCAN's large moments on Mn made several metals' volumes over 5% too large in our tests."], "caution": "Some of these results are doubtful; see the notes after them.", "values": {"magnetic_order_without_4f_moments": "ferrimagnetic", "kind_of_order_is_decided_in_this_method": true, "net_moment_without_4f_moments_μB_per_formula_unit": 34.83, "magnetisation_without_4f_moments_T": 0.8, "site_moments_without_4f_moments_μB": {"Er": 0.13, "Mn1": -3.39, "Mn2": -3.6, "Mn3": 3.79, "Mn4": 3.3}, "spin_polarisation_at_fermi_level_percent_without_4f_moments": 77, "list_of_orders": [{"order": "the ground state's order (spins opposed in all of the Mn2–Mn4 pairs at 2.59 Å, all of the Mn1–Mn3 pairs at 2.62 Å and none of the Mn3–Mn3 pairs at 3.02 Å)", "energy_meV_per_magnetic_atom": 0}, {"order": "spins opposed in 3/4 of the Mn2–Mn4 pairs at 2.59 Å, all of the Mn1–Mn3 pairs at 2.62 Å and none of the Mn3–Mn3 pairs at 3.02 Å", "energy_meV_per_magnetic_atom": 41}, {"order": "spins opposed in all of the Mn2–Mn4 pairs at 2.59 Å, none of the Mn1–Mn3 pairs at 2.62 Å and none of the Mn3–Mn3 pairs at 3.02 Å", "energy_meV_per_magnetic_atom": 45}]}, "structure": {"cell": {"a": 12.639}, "sites": [["Er", "24e", 0.2963, 0, 0], ["Mn", "4a", 0, 0, 0], ["Mn", "24d", 0, 0.25, 0.25], ["Mn", "32f", 0.1195, 0.1195, 0.1195], ["Mn", "32f", 0.3226, 0.3226, 0.3226]], "relaxed_in": "r²SCAN", "starting_structure": "a calculated one from the Materials Project"}, "measured": ["The measured magnetic order is ferrimagnetic, by magnetisation measurements (DeSavage et al., Journal of Applied Physics, 1965). The calculation holds the 4f electrons of Er in the core, and so leaves out their moments.", "A real order can be non-collinear, or repeat over a longer distance than any of the few arrangements that are calculated."], "ground_state": {"method": "r²SCAN", "program": "our DFT code", "energy_above_hull_meV_per_atom": 0}, "notes_on_the_results": {"notes": ["By their coarse meshes of k-points, the list's energies can be several meV off.", "Spins are opposed in all of the Mn2–Mn4 pairs at 2.59 Å and in none of the Mn4–Mn4 pairs at 2.60 Å.", "This is the lowest state found from 79 collinear starts. The list's distances and energies, per Mn, are from rougher runs with fewer k-points, on the structure relaxed from parallel spins. Some spins of a parallel start turned over by themselves, so there is no relaxed parallel state to compare with. The list leaves out further states, from +48 up.", "It isn't a half-metal: the minority spin has a gap of 0.10 eV, but the Fermi level lies 0.12 eV above it."]}}